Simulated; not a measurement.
{"formula": "RbKMgCl4", "space_group": "I4mm", "property": "band gap", "method": {"name": "HSE06, without phonons or spin–orbit coupling, but for the values that name the coupling", "program": "dft"}, "notes": ["Coordinates of k are in the reciprocal axes of the conventional cell."], "values": {"band_gap_eV": 6.36, "gap_type": "indirect", "valence_top_at": "zone-boundary point k = (0.5, 0.5, 0)", "conduction_bottom_at": "Γ", "least_direct_gap_eV": 6.6, "least_direct_gap_at": "Γ", "band_gap_with_spin_orbit_eV": 6.36}, "structure": {"cell": {"a": 4.922, "c": 15.826}, "sites": [["Rb", "2a", 0, 0, 0], ["K", "2a", 0, 0, 0.2849], ["Mg", "2a", 0, 0, 0.643], ["Cl", "2a", 0, 0, 0.484], ["Cl", "2a", 0, 0, 0.8006], ["Cl", "4b", 0, 0.5, 0.1453]], "relaxed_in": "r²SCAN+rVV10", "starting_structure": "a calculated one from the Alexandria database"}, "ground_state": {"method": "r²SCAN+rVV10", "program": "dft", "energy_above_hull_meV_per_atom": 11, "band_gap_eV": 5.66, "magnetic_order": "none"}, "notes_on_the_results": {"notes": ["Spin–orbit coupling doesn't change the gap in r²SCAN on this structure, and so is taken not to change HSE06's."], "on_the_method": {"known_error": "In our tests on 19 halides to which it gave over 6 eV, HSE06 was 2 eV narrower than the measured gap on average."}}, "run_times": {"this_property": ["HSE06 single point with band energies (7 atoms, 32 k-points, bands at 3 k-points): 12 s on 16 vCPUs (Intel Xeon).", "r²SCAN single point, 2 runs (7 atoms): 6 s (75 k-points) and 11 s (243 k-points) on 4 vCPUs (Intel Xeon).", "r²SCAN single point with band energies, 2 runs (7 atoms, 75 k-points): 8 s (bands at 7 k-points) and 12 s (bands at 39 k-points) on 4 vCPUs (Intel Xeon).", "r²SCAN+SOC single point with band energies (7 atoms, 75 k-points, with a search for the band edges over many further k-points): 18 s on 16 vCPUs (Intel Xeon).", "Together these used 10 vCPU-minutes.", "Of these, the runs added for a study of the band edges with spin–orbit coupling (methods run: r²SCAN, r²SCAN+SOC) used 7.3 vCPU-minutes.", "A calculation may also rest on runs that weren't added for it."]}}